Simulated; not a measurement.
{"formula": "Cs3(BH4)(B12H12)", "space_group": "P23", "property": "piezoelectric response", "method": {"name": "r²SCAN, from the Berry phases and stresses of strained cells, the Born charges and the vibrations at Γ, at 0 K", "program": "dft", "known_error": "In our tests of r²SCAN on three crystals like wurtzite, d₃₃ was 2 to 20% from the measured one, and a soft crystal's coefficients, or those whose electrons' and atoms' parts largely cancel, can be much further off."}, "notes": ["The remaining notes are on the crystal's structure and ground state.", "The gap in r²SCAN is typically 20 to 30% too narrow, by our tests."], "structure": {"cell": {"a": 7.804}, "sites": [["Cs", "3c", 0, 0.5, 0.5], ["B", "1b", 0.5, 0.5, 0.5], ["B", "12j", 0, 0.1132, 0.184], ["H", "4e", 0.4089, 0.4089, 0.4089], ["H", "12j", 0, 0.1893, 0.3166]], "relaxed_in": "r²SCAN", "starting_structure": "a calculated one from the Materials Cloud three-dimensional crystals database, as copied in the data set Massive Atomic Diversity"}, "values": {"largest_longitudinal_e_C_per_m2": null, "largest_longitudinal_d_pC_per_N": null, "largest_shear_d_pC_per_N": null, "size_of_hydrostatic_d_pC_per_N": null, "largest_longitudinal_g_mV_m_per_N": null, "largest_thickness_coupling_k2_percent": null, "largest_shear_thickness_coupling_k2_percent": null, "largest_clamped_film_e31f_C_per_m2": null, "largest_harvesting_figure_GPa": null, "e_C_per_m2": null, "d_pC_per_N": null}, "ground_state": {"method": "r²SCAN", "program": "dft", "energy_above_hull_meV_per_atom": 33, "magnetic_order": "none"}, "notes_on_the_results": {"notes": ["No reliable coefficients were found. A vibration at Γ is imaginary, at 61i cm⁻¹, so in r²SCAN the crystal would distort, unless zero-point motion or heat holds it. The response to a strain is given only at a minimum. That vibration's kinetic energy is 78% B and 22% H. Moving the atoms along the vibration at 61i cm⁻¹ would lower the space group to R3 or P2, or further, depending on how its components are combined."]}, "run_times": {"this_property": ["r²SCAN DFPT Γ-point phonons, permittivity and Born charges with their ground state (32 atoms, 3×3×3 k-mesh, further k-points of its own for the field's response): 51 s on 16 vCPUs (AMD EPYC)."]}}